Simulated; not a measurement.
{"formula": "Mg4Au2Zn", "space_group": "R-3m", "property": "Mössbauer parameters", "of": {"nucleus": "197Au"}, "method": {"name": "r²SCAN", "program": "dft", "known_error": "Those of linear gold(I) were 11 to 38% too small, and those of square-planar gold(III) up to 1.9 mm/s off, most of all where the measured one is near zero."}, "notes": ["Spin–orbit coupling is left out, which can move the gradients at and beside Au. In our tests it moved some heavy elements' by next to nothing, and Bi's in Bi₂Se₃ by over half.", "The line was fitted to shifts from −1.47 to +2.45 mm/s, so one outside that range may be further off."], "values": {"sites": {"Au": {"isomer_shift_mm_per_s": null, "quadrupole_splitting_mm_per_s": -0.06, "Vzz_1e21_V_per_m2": -0.54, "asymmetry": 0, "Vzz_axis": "along c (towards a neighbouring Mg)"}}}, "structure": {"cell": {"a": 4.569, "c": 22.049}, "sites": [["Mg", "6c", 0, 0, 0.1286], ["Mg", "6c", 0, 0, 0.3805], ["Au", "6c", 0, 0, 0.253], ["Zn", "3a", 0, 0, 0]], "relaxed_in": "r²SCAN", "starting_structure": "a calculated one from the Alexandria database"}, "ground_state": {"method": "r²SCAN", "program": "dft", "energy_above_hull_meV_per_atom": 25, "magnetic_order": "none"}, "notes_on_the_results": {"notes": ["The parameters are for atoms at rest. Velocities are for the γ ray of 77.3 keV. The splitting has the sign of eQVzz, for the ground level's tabulated quadrupole moment Q of +547 mb (Stone, IAEA, INDC(NDS)-0833, 2021).", "At Au the isomer shift comes out as +5.67 mm/s.", "At Au, a coarser mesh of k-points changes the quadrupole splitting by 0.01 mm/s.", "By Löwdin's projections in the DFT code, Au's d orbitals hold 9.83 electrons, and dxy + dx²−y² − (dxz + dyz)/2 − dz² is 0.00, with z along the axis of Vzz. These counts move charge from anions to cations, so they compare only between sites with like neighbours, and to about 0.03 electron. A positive imbalance makes Vzz more positive, but uneven p orbitals, which aren't counted, often outweigh it.", "The isomer shift is against a source in Pt, from the density at the nucleus by a straight line that is fitted to the measured shifts of 12 sites. It misses those by nearly a fifth of their range, so the shift isn't given as a value."]}, "run_times": {"this_property": ["r²SCAN single point with electric field gradients (7 atoms, 2,916 k-points): 48 s on 4 vCPUs (Intel Xeon).", "r²SCAN single point with electric field gradients on a coarser k-mesh as a check (7 atoms, 1,372 k-points): 21 s on 4 vCPUs (Intel Xeon).", "r²SCAN single point (7 atoms, 864 k-points): 23 s on 4 vCPUs (AMD EPYC).", "Together these used 6.1 vCPU-minutes."]}}